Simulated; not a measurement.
{"formula": "CsV2AsO8", "space_group": "P-3", "property": "relaxed structure and formation energy", "method": {"name": "r²SCAN", "program": "dft", "known_error": "On oxides and halides in our tests, it missed measured formation enthalpies by 0.07 eV per atom and volumes by 1% on average. Its competing phases and elements may have used any of our builds. Put on one zero, their energies agreed within 0.13 meV per atom in nine of ten, but about one magnetic run in fifty ended in another state."}, "notes": ["A learned potential took the relaxation's first steps, and DFT finished it. No distortion of lower symmetry was looked for, except any that an order of spins or orbitals brings, so the crystal may be unstable against one.", "The hull is built from a list of measured and predicted phases of these elements, in the same method. Most of those were relaxed by a learned potential and then loosely by DFT, which in a few left the potential's cell as it was.", "In our tests the cohesive energies of 22 transition metals missed by 0.4 eV per atom on average, and a compound carries its elements' errors in proportion.", "A label such as O1 counts that element's sites, in the structure's order.", "The formation energy is relative to bcc Cs, bcc V, black As (not its usual form) and O₂ molecules.", "Our list of phases has no other structure of this formula, so none was compared.", "In a chromate or an alkali metal's vanadate, the gap in r²SCAN can be too wide, as four were by 15 to 23% in our tests."], "structure": {"cell": {"a": 5.145, "c": 8.441}, "sites": [["Cs", "1a", 0, 0, 0], ["V", "2d", "1/3", "2/3", 0.3146], ["As", "1b", 0, 0, 0.5], ["O", "2d", "1/3", "2/3", 0.1232], ["O", "6g", 0.0541, 0.3088, 0.3733]], "relaxed_in": "r²SCAN", "before_relaxation": {"source": "a calculated one, made by putting other elements into a structure from the Materials Project or the Crystallography Open Database and relaxing it with the learned potential PET-OMat", "space_group": "P-3", "cell": {"a": 5.248, "c": 8.674}, "sites": [["Cs", "1a", 0, 0, 0], ["V", "2d", "1/3", "2/3", 0.3162], ["As", "1b", 0, 0, 0.5], ["O", "2d", "1/3", "2/3", 0.1255], ["O", "6g", 0.056, 0.3082, 0.3742]]}}, "values": {"formation_energy_eV_per_atom": -2.164, "energy_above_hull_meV_per_atom": 14, "cohesive_energy_eV_per_atom": 5.13, "band_gap_eV": 3.05, "gap_is_direct": false, "least_direct_gap_eV": 3.12, "density_g_per_cm3": 3.76, "volume_Å3_per_atom": 16.13, "magnetic_order": "none", "dimensions_of_bonding": 3, "is_polar": false, "nearest_neighbours_Å": {"V–O": 1.61, "As–O": 1.82, "Cs–O": 3.15}, "neighbours": {"Cs": "12 O (6 at 3.15 and 6 at 3.48 Å)", "V": "4 O (1 at 1.61 and 3 at 1.75 Å) [VO₄ tetrahedron]", "As": "6 O at 1.82 Å [AsO₆ octahedron]", "O1": "1 V at 1.61 Å and 3 Cs at 3.15 Å", "O2": "1 V at 1.75 Å, 1 As at 1.82 Å (V–O–As 141°) and 1 Cs at 3.48 Å"}, "shortest_distances_of_other_pairs_Å": {"Cs–V": 3.98}, "lowest_mixture_of_other_formulas": [{"formula": "CsV3O8", "space_group": "P2_1/m", "share_of_atoms": 0.667, "formation_energy_eV_per_atom": -2.54, "structure_is_from": "the Materials Project"}, {"formula": "CsAs3O8", "space_group": "C2/c", "share_of_atoms": 0.333, "formation_energy_eV_per_atom": -1.452, "structure_is_from": "the Materials Project"}], "energy_above_that_mixture_meV_per_atom": 14}, "notes_on_the_results": {"notes": ["Through its 4 O, V shares corners with 3 As. Through its 6 O, As shares corners with 6 V. That count leaves out Cs.", "No moments survive from a start with parallel spins.", "The band gap is indirect, from a point near k = (0.08, 0.26, 0.26) to a point near k = (0.65, −0.32, 0.29). The least direct gap lies at a point near k = (0.63, −0.25, 0.2). Here k is in the reciprocal axes of the conventional cell."]}, "run_times": {"relaxation_and_ground_state": ["r²SCAN single point, 2 runs (12 atoms): 9 s (245 k-points) and 11 s (48 k-points, spin-polarised) on 4 vCPUs.", "r²SCAN relaxation (12 atoms, 48 k-points, 7 steps): 17 s on 4 vCPUs (Intel Xeon).", "r²SCAN single point with band energies, 2 runs (12 atoms, 48 k-points): 14 s (bands at 42 k-points) and 17 s (bands at 74 k-points) on 4 vCPUs (Intel Xeon).", "r²SCAN single point with band energies (12 atoms, 48 k-points, bands at 99 k-points): 5 s on 16 vCPUs (AMD EPYC).", "Together these used 5.9 vCPU-minutes."]}}